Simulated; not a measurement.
{"formula": "ScFe6Ge6", "space_group": "P6/mmm", "property": "magnetic moments under pressure", "method": {"name": "r²SCAN, from cells of slightly less and more volume with the shape and atoms relaxed, at 0 K", "program": "dft", "known_error": "In our tests of r²SCAN on three strongly magnetic metals, the net moment's fall with pressure was within 12% of the measured one in two of them, but three times too small in YFe₂, and in 29 crystals whose d ln m/d ln V was 1 or more, another meta-GGA found no magnetic order in half, and typically differed by a factor of two in the rest."}, "notes": ["The remaining notes are on the crystal's structure and ground state.", "r²SCAN can give a metal moments that are too large, or that the real one lacks, and can choose the wrong order."], "values": {"log_moment_slope_with_log_volume": 0.88, "hydrostatic_bulk_modulus_GPa": 133}, "structure": {"cell": {"a": 5.065, "c": 8.101}, "sites": [["Sc", "1a", 0, 0, 0], ["Fe", "6i", 0.5, 0, 0.2491], ["Ge", "2c", "1/3", "2/3", 0], ["Ge", "2d", "1/3", "2/3", 0.5], ["Ge", "2e", 0, 0, 0.3414]], "relaxed_in": "r²SCAN", "starting_structure": "a calculated one from the Materials Project"}, "ground_state": {"method": "r²SCAN", "program": "dft", "energy_above_hull_meV_per_atom": 0, "magnetic_order": "antiferromagnetic"}, "notes_on_the_results": {"notes": ["With 2% less and more volume (steps of 0.02 in ln V), and the shape and atoms relaxed, in the same magnetic order, the pressure changes by +2.79 and −2.53 GPa, which is a bulk modulus of 133 GPa. Each 1% of volume changes a by 0.37% and c by 0.27%.", "The integral of the spin density's size, which is 1.28 μB per atom, changes by −1.77% when squeezed and by +1.74% when stretched, so d ln m/d ln V is 0.88."]}, "run_times": {"this_property": ["r²SCAN relaxation in a fixed cell, 5 runs (13 atoms, 600 k-points, spin-polarised): from 33 s (1 step) to 42 s (3 steps) on 16 vCPUs (AMD EPYC), summing to 3.1 min."]}}